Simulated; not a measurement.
{"formula": "TiV2Rh", "space_group": "F-43m", "property": "magnetic ground state among collinear orders", "method": {"name": "r²SCAN", "program": "dft", "known_error": "On metals of V to Ni other than oxides and halides in our tests, it told rightly whether a magnet has a net moment or is an antiferromagnet in 82 of 96, made strong magnets' net moments 14% too large on average, and gave moments to 13 of 22 that have no magnetic order. Its competing phases and elements may have used any of our builds. Put on one zero, their energies agreed within 0.13 meV per atom in nine of ten, but about one magnetic run in fifty ended in another state."}, "notes": ["The moments are spins alone, and a site's is that within a sphere whose radius is about 0.4 of its atom's shortest bond.", "A label such as V1 counts that element's sites, in the structure's order.", "Moments that are too large can reverse the polarisation's sign, as they do in iron.", "In our tests r²SCAN made most magnetic metals' net moments too large, a few by over half. A weak moment can be several times too large, and even a large one may not be real."], "caution": "Some of these results are doubtful; see the notes after them.", "structure": {"cell": {"a": 6.095}, "sites": [["Ti", "4a", 0, 0, 0], ["V", "4b", 0.5, 0.5, 0.5], ["V", "4c", 0.25, 0.25, 0.25], ["Rh", "4d", 0.75, 0.75, 0.75]], "relaxed_in": "r²SCAN", "starting_structure": "a calculated one from the Open Quantum Materials Database"}, "values": {"magnetic_order": "ferrimagnetic", "kind_of_order_is_decided_in_this_method": true, "net_moment_μB_per_formula_unit": 0.81, "magnetisation_T": 0.17, "site_moments_μB": {"Ti": 0.07, "V1": -1.01, "V2": 1.47, "Rh": 0.1}, "spin_polarisation_at_fermi_level_percent": -71, "list_of_orders": [{"order": "the ground state's order (spins opposed in all of the V1–V2 pairs at 2.64 Å and none of the V2–V2 pairs at 4.31 Å)", "energy_meV_per_magnetic_atom": 0}, {"order": "spins opposed in 2/3 of the V2–V2 pairs at 4.31 Å (0.9 μB on only half of the V)", "energy_meV_per_magnetic_atom": 70}, {"order": "spins opposed in 3/4 of the V1–V2 pairs at 2.64 Å and half of the V2–V2 pairs at 4.31 Å (0.6 to 1.0 μB on V)", "energy_meV_per_magnetic_atom": 72}]}, "ground_state": {"method": "r²SCAN", "program": "dft", "energy_above_hull_meV_per_atom": 67}, "notes_on_the_results": {"notes": ["By their coarse meshes of k-points, the list's energies can be several meV off.", "The polarisation is averaged over about 0.1 eV, and is negative since it favours the minority spin.", "Spins are opposed in all of the V1–V2 pairs at 2.64 Å.", "This is the lowest state found from eight collinear starts. The list's distances and energies, per V, are from rougher runs with fewer k-points, on the structure relaxed from parallel spins. Some spins of a parallel start turned over by themselves, so there is no relaxed parallel state to compare with. The list leaves out the state without moments, which lies at +83."]}}